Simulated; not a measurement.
{"formula": "KPbVCl6", "space_group": "P312", "property": "band gap", "method": {"name": "HSE06, without phonons or spin–orbit coupling, but for the values that name the coupling", "program": "dft", "known_error": "In our tests on 44 magnetic insulators of 3d metals, HSE06 missed the measured gap, mostly an edge of absorption, by 0.7 eV on average, and was usually too wide."}, "notes": ["The least direct gap is taken within one spin.", "HSE06's band edges were sought on its k-mesh, at points where the ground state's bands lie at or near their edges, and where its own levels pointed to a narrower gap. So a place that symmetry doesn't fix is usually taken from those bands, and is only rough.", "HSE06 can hold up moments and open a false gap in a compound that is really a metal, as many with one d electron or a mixed valence are.", "That is with the moments along c, and is only an estimate, since a magnet's band edges may be other states in the two methods.", "Coordinates of k are in the reciprocal axes of the conventional cell.", "The remaining notes are on the crystal's structure and ground state.", "r²SCAN+U+rVV10 can choose the wrong magnetic order, or give one to a crystal that really has none."], "caution": "The crystal's structure or ground state is in some doubt; see the notes after the results.", "structure": {"cell": {"a": 6.967, "c": 6.271}, "sites": [["K", "1a", 0, 0, 0], ["Pb", "1d", "1/3", "2/3", 0.5], ["V", "1f", "2/3", "1/3", 0.5], ["Cl", "6l", 0.3893, 0.0507, 0.7235]], "relaxed_in": "r²SCAN+U+rVV10 (U = 1 eV on V)", "starting_structure": "a calculated one from the Alexandria database"}, "values": {"band_gap_eV": 2.44, "gap_type": "indirect, but nearly direct", "valence_top_at": "near k = (0.33, 0.33, 0.1)", "conduction_bottom_at": "near k = (0.67, −0.33, 0.02)", "least_direct_gap_eV": 2.46, "least_direct_gap_at": "near k = (0.33, 0.33, 0.05)", "band_gap_with_spin_orbit_eV": 2.41, "sizes_of_the_largest_moments_within_atomic_spheres_μB": {"V": 1.76}}, "ground_state": {"method": "r²SCAN+U+rVV10", "program": "dft", "energy_above_hull_meV_per_atom": 48, "band_gap_eV": 1.19, "band_gap_with_spin_orbit_eV": 1.16, "magnetic_order": "ferromagnetic", "kind_of_order_is_decided_in_this_method": false}, "notes_on_the_results": {"notes": ["At their nearest, the two edges' k-points lie 0.12 Å⁻¹ apart.", "Both edges belong to the majority spin.", "The gap with spin–orbit coupling is HSE06's, less the 0.03 eV that the coupling takes from the gap in r²SCAN+U+rVV10 on this structure.", "The remaining notes are on the crystal's structure and ground state.", "The magnetic order is undecided, since the lowest states are too close to rank with confidence.", "The gap depends on the order: in r²SCAN+U+rVV10 and on the same k-points, another state, with opposed spins and no net moment, has a gap that is 0.07 eV wider."]}, "run_times": {"this_property": ["HSE06 single point with band energies (9 atoms, 36 k-points, bands at 5 k-points, spin-polarised): 24 s on 16 vCPUs (AMD EPYC)."]}}